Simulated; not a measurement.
{"series": "Liners between Mo(110) and W(110)", "what_changes": "the liner, which is one sheet, a film of about 1 nm, or a few such films", "about": "These values are gathered from the members' own records, and the series may have further members that aren't given here. A pair of members is compared in the methods that have both. The methods disagree on it if two put it in opposite orders, each by more than any stated margin, and it's otherwise too close to tell if one is within that margin. Signs are counted likewise. A percentage is null where the mean size is within the margin. Agreement between methods doesn't show that they're right.", "quantities": [{"quantity": "the specific resistance at 300 K, in fΩ m²", "methods_and_checks": ["Landauer transmission at zero bias between perfect leads, by plane-wave DFT, with every method on one structure. The value is 1/G − (1/G₁ + 1/G₂)/2, where G₁ and G₂ are the ballistic conductances of the two leads alone. This method missed its lab check. On sharp joins of 27 pairs of elemental metals, the main method differed from the resistances measured in cold, mostly sputtered multilayers by a factor of 1.8 on average, with 16 too high, and several off by over threefold. A magnet counted by a quarter of the sum of its two spins' resistances. Without the 4 pairs that mix most in those samples the mean factor was 1.6. Where two pairs' measurements differ by over 75%, it ordered them rightly 83% of the time. Through a layer of h-BN it was many orders of magnitude under the one measurement, whose transferred sheet may not have been in clean contact. We found no usable measurement for a conducting liner, a residue or a compound's join."], "members": [{"member": "4 atomic planes of Ta(110)", "note": "4:4:4 cells of Mo:Ta:W, with their closest rows 0° apart and strains of up to 2.7%.", "r²SCAN": 1.38, "PBEsol": 1.25, "LAK": 1.75, "PBEsol+SOC": 1.45}, {"member": "4 atomic planes of Ti(0001)", "note": "15:14:15 cells of Mo:Ti:W, with their closest rows 0° apart and strains of up to 1.2%.", "r²SCAN": 3.47, "PBEsol": 2.87, "LAK": 4.26, "PBEsol+SOC": 3.17}, {"member": "9 atomic planes of O-terminated monoclinic MoO2(010)", "note": "12:3:12 cells of Mo:MoO2:W, with their closest rows of metal atoms 12° apart and strains of up to 3.8%. The MoO2 is partly rebuilt, with its atoms 0.4 Å from its crystal's sites on average, and up to 2.2 Å. r²SCAN's resistance is with spin, and with moments of up to 0.7 μB at or near the film. Without spin the same structure has 4.39 fΩ m² (9% less). PBEsol and LDA lost those moments, which may be an artefact of r²SCAN, so the value without spin is the one to compare across methods. In PBEsol and LDA: some or all of the moments that the run started with faded. The largest moment between the leads is 0.7 μB in r²SCAN, 0.0 μB in PBEsol and 0.0 μB in LDA.", "r²SCAN": 4.84, "PBEsol": 3.85, "LDA": 3.79}, {"member": "one sheet of graphene", "note": "8:11:8 cells of Mo:C:W, with their closest rows (zigzag in the sheet) 11° apart and strains of up to 2.3%. The graphene is buckled or distorted, with its atoms 0.3 Å from its crystal's sites on average, and up to 0.5 Å. Other forms, in r²SCAN: 2.63 (0.02 J/m² higher).", "r²SCAN": 2.2, "PBEsol": 2.02, "LAK": 2.45, "PBEsol+SOC": 2.21}], "agreement": {"margin": 0.02, "all methods": {"on_each_member's_sign": {"agree": 4, "disagree": 0}, "on_each_pair's_order": {"agree": 6, "disagree": 0}}, "PBEsol against r²SCAN": {"on_each_member's_sign": {"agree": 4, "disagree": 0}, "on_each_pair's_order": {"agree": 6, "disagree": 0}, "mean_difference": -0.475, "mean_absolute_difference_as_percent_of_the_mean_size": 16.0, "mean_absolute_difference_in_changes_between_members_as_percent_of_their_mean_size": 25.8}, "LAK against r²SCAN": {"on_each_member's_sign": {"agree": 3, "disagree": 0}, "on_each_pair's_order": {"agree": 3, "disagree": 0}, "mean_difference": 0.47, "mean_absolute_difference_as_percent_of_the_mean_size": 20.0, "mean_absolute_difference_in_changes_between_members_as_percent_of_their_mean_size": 25.8}, "PBEsol+SOC against r²SCAN": {"on_each_member's_sign": {"agree": 3, "disagree": 0}, "on_each_pair's_order": {"agree": 3, "disagree": 0}, "mean_difference": -0.0733, "mean_absolute_difference_as_percent_of_the_mean_size": 5.4, "mean_absolute_difference_in_changes_between_members_as_percent_of_their_mean_size": 17.7}}}, {"quantity": "the work of adhesion (the least, where several interfaces were parted), in J/m²", "methods_and_checks": ["Plane-wave DFT, at 0 K, with the other methods as single points. Works of adhesion missed our lab check, on 12 similar pairs, nearly all with Cu. Clean cells at 0 K differed from the measurements, most of which were made hot, by 99% of their size on average (10 too high)."], "members": [{"member": "4 atomic planes of Ta(110)", "note": "4:4:4 cells of Mo:Ta:W, with their closest rows 0° apart and strains of up to 2.7%.", "r²SCAN": 6.0, "PBEsol": 6.12, "RPBE": 5.24}, {"member": "4 atomic planes of Ti(0001)", "note": "15:14:15 cells of Mo:Ti:W, with their closest rows 0° apart and strains of up to 1.2%.", "r²SCAN": 4.77, "PBEsol": 5.12, "RPBE": 4.25}, {"member": "9 atomic planes of O-terminated monoclinic MoO2(010)", "note": "12:3:12 cells of Mo:MoO2:W, with their closest rows of metal atoms 12° apart and strains of up to 3.8%. The MoO2 is partly rebuilt, with its atoms 0.4 Å from its crystal's sites on average, and up to 2.2 Å.", "r²SCAN": 3.1, "PBEsol": 3.37, "RPBE": 2.12}, {"member": "one sheet of graphene", "note": "8:11:8 cells of Mo:C:W, with their closest rows (zigzag in the sheet) 11° apart and strains of up to 2.3%. The graphene is buckled or distorted, with its atoms 0.3 Å from its crystal's sites on average, and up to 0.5 Å.", "r²SCAN+rVV10": 1.18, "rev-vdW-DF2": 1.04, "vdW-DF-cx": 1.35}], "agreement": {"margin": 0.05, "all methods": {"on_each_member's_sign": {"agree": 4, "disagree": 0}, "on_each_pair's_order": {"agree": 3, "disagree": 0}}, "PBEsol against r²SCAN": {"on_each_member's_sign": {"agree": 3, "disagree": 0}, "on_each_pair's_order": {"agree": 3, "disagree": 0}, "mean_difference": 0.247, "mean_absolute_difference_as_percent_of_the_mean_size": 5.3, "mean_absolute_difference_in_changes_between_members_as_percent_of_their_mean_size": 7.9}, "RPBE against r²SCAN": {"on_each_member's_sign": {"agree": 3, "disagree": 0}, "on_each_pair's_order": {"agree": 3, "disagree": 0}, "mean_difference": -0.753, "mean_absolute_difference_as_percent_of_the_mean_size": 16.3, "mean_absolute_difference_in_changes_between_members_as_percent_of_their_mean_size": 15.9}}}]}